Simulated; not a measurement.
{"formula": "YCrS3", "space_group": "Pnma", "property": "lattice thermal conductivity", "of": {"temperature_K": 300}, "method": {"name": "the phonons' Boltzmann equation with three-phonon, four-phonon and isotope scattering but none by spins, and wave-like tunnelling between branches, on forces from r²SCAN", "program": "The DFT code, phono3py 4.13 and FourPhonon 1.3, with our own scripts for the force constants", "known_error": "In our test of r²SCAN near 300 K on 44 crystals that are bonded in three dimensions, it lay typically 13% above single crystals' measured values and 50% above polycrystals', and one in ten was off by a factor of 2. None of those was a metal or a magnet, or held hydrogen."}, "notes": ["The crystal is taken as perfectly ordered, and any mixing of its elements on one kind of site, as in a solid solution, would usually lower the conductivity, and greatly if their masses differ widely.", "The conductivity is a mean over directions, for the perfect lattice as it is at 0 K, whether or not that survives to this temperature.", "The force constants were fitted to the forces in 70 randomly displaced supercells, with Born charges found by perturbation theory with PBEsol+U, on the crystal as relaxed in that, with a U of 2.8 eV on Cr.", "The forces are those of the ferromagnetic state that was calculated, at 0 K. Heat that the spins carry is left out, and so is their scattering of phonons. That scattering would lower the lattice's part, above all where the spins are disordered. In our test at 300 K, MnF₂, MnO and MnTe, and NiO and Fe₂O₃ with a U, came out at 0.7 to 1.4 times their measured conductivities, but Cr₂O₃ at 3.4 times.", "The strongest bonds set the cubic forces' share, which says little of a loosely held atom.", "The carriers' medians are weighted by the heat that each mode carries, and that of the free path needn't be the product of the other two. These medians follow whichever modes still carry the heat, so more scattering can raise them.", "Branches are counted from the lowest at each wavevector.", "The phonons' mesh has 315 wavevectors, and a listed mode's share of the heat is that of all its equivalent wavevectors together. The modes nearest Γ also stand for the longer waves that the mesh misses, so their shares, and those of the lowest frequencies, depend on the mesh.", "Tunnelling between branches is in the conductivity, and is left out of the shares of the heat and of the medians.", "An element's sites are numbered in the order in which the structure lists them.", "The heat capacity and the diffusivity too are the vibrations' alone.", "Wavevectors q are in the reciprocal axes of the conventional cell.", "The remaining notes are on the crystal's structure and ground state.", "r²SCAN can choose the wrong magnetic order, or give one to a crystal that really has none."], "caution": "The crystal's structure or ground state is in some doubt; see the notes after the results.", "values": {"conductivity_W_per_m_K": 3.0, "conductivity_by_axis_W_per_m_K": {"a": 3.8, "b": 2.7, "c": 2.4}, "isotopically_pure_conductivity_W_per_m_K": 3.0, "conductivity_in_100_nm_grains_W_per_m_K": 2.3, "conductivity_by_axis_within_one_100_nm_grain_W_per_m_K": {"a": 2.7, "b": 2.2, "c": 2.0}, "frequency_below_which_heat_is_carried_in_100_nm_grains_cm-1": {"50%": 82, "90%": 236}, "percent_of_heat_by_the_lowest_three_branches_in_100_nm_grains": 42, "lattice_thermal_diffusivity_mm2_per_s": 1.5, "isochoric_heat_capacity_MJ_per_m3_K": 1.96, "heat_carriers": {"median_free_path_nm": 18, "median_speed_km_per_s": 2.7, "median_lifetime_ps": 6.0, "percent_of_heat_capacity_that_carries_half_the_heat": 0.96}, "frequency_below_which_heat_is_carried_cm-1": {"50%": 63, "90%": 210}, "percent_of_heat_by_frequency_cm-1": {"0 to 50": 38, "50 to 100": 29, "100 to 150": 9, "150 to 200": 13, "200 to 250": 5, "250 to 300": 4, "over 300": 2}, "percent_of_heat_by_branch": {"1": 22, "2": 18, "3": 14, "4": 8, "5": 2, "6": 2, "7 to 60": 34}, "modes_that_carry_the_most_heat": [{"branch": 3, "at": "q = (1/7, 0, 0)", "equivalent_wavevectors": 2, "frequency_cm-1": 46, "speed_km_per_s": 6.4, "lifetime_ps": 31, "percent_of_heat": 6.4}, {"branch": 1, "at": "q = (1/7, 0, 1/9)", "equivalent_wavevectors": 4, "frequency_cm-1": 29, "speed_km_per_s": 3.0, "lifetime_ps": 60, "percent_of_heat": 4.5}, {"branch": 4, "at": "q = (1/7, 1/5, 0)", "equivalent_wavevectors": 4, "frequency_cm-1": 63, "speed_km_per_s": 5.7, "lifetime_ps": 8.6, "percent_of_heat": 2.4}, {"branch": 3, "at": "q = (0, 1/5, 1/9)", "equivalent_wavevectors": 4, "frequency_cm-1": 52, "speed_km_per_s": 5.0, "lifetime_ps": 10, "percent_of_heat": 2.1}, {"branch": 3, "at": "q = (0, 1/5, 0)", "equivalent_wavevectors": 2, "frequency_cm-1": 44, "speed_km_per_s": 5.5, "lifetime_ps": 12, "percent_of_heat": 2.0}, {"branch": 1, "at": "q = (1/7, 0, 0)", "equivalent_wavevectors": 2, "frequency_cm-1": 26, "speed_km_per_s": 3.7, "lifetime_ps": 28, "percent_of_heat": 1.9}, {"branch": 1, "at": "q = (0, 1/5, 1/9)", "equivalent_wavevectors": 4, "frequency_cm-1": 31, "speed_km_per_s": 3.1, "lifetime_ps": 24, "percent_of_heat": 1.9}, {"branch": 1, "at": "q = (1/7, 1/5, 1/9)", "equivalent_wavevectors": 8, "frequency_cm-1": 36, "speed_km_per_s": 2.8, "lifetime_ps": 16, "percent_of_heat": 1.9}], "heat_capacity_weighted_anharmonic_linewidth_percent_of_frequency": 1.6, "cubic_forces_at_classical_thermal_displacements_percent_of_harmonic": 16, "four_phonon_percent_of_heat_carrying_phonons_scattering": 14, "tunnelling_percent_of_conductivity": 10}, "structure": {"cell": {"a": 6.785, "b": 9.063, "c": 6.201}, "sites": [["Y", "4c", 0.1023, 0.25, 0.4594], ["Cr", "4a", 0, 0, 0], ["S", "4c", 0.4679, 0.25, 0.6268], ["S", "8d", 0.1876, 0.5582, 0.6778]], "relaxed_in": "r²SCAN", "starting_structure": "a calculated one from the Alexandria database"}, "ground_state": {"method": "r²SCAN", "program": "dft", "energy_above_hull_meV_per_atom": 19, "magnetic_order": "ferromagnetic", "kind_of_order_is_decided_in_this_method": false}, "notes_on_the_results": {"notes": ["The conductivity would be 24% higher without four-phonon scattering, and unchanged in the relaxation-time approximation.", "Our own correction for the longest sound waves, which phono3py's mesh samples poorly, gives 13% of the conductivity.", "The grains' walls are taken to scatter every phonon. The conductivity in grains includes 0.30 W/(m K) of tunnelling, which was calculated again with the walls' scattering added to the modes' widths. The values by axis within one grain include tunnelling.", "Tunnelling isn't calculated again for the mean values without four-phonon scattering and with one isotope of each element, but is held at 0.30 W/(m K).", "By the fitted force constants, the lowest optical mode at Γ is 46 cm⁻¹, with 49% of its kinetic energy on Y, 41% on S (40% on S2) and 10% on Cr; and the lowest mode of the waves that double the cell, at q = (0, 1/2, 0), is 47 cm⁻¹, moving the atoms mostly along c, with 44% of its kinetic energy on Y, 38% on S (28% on S2 and 10% on S1) and 18% on Cr. A mode can be low because its atoms are heavy, so these shares needn't show which atom is held most loosely.", "A separate calculation of its harmonic spectrum, by frozen waves, found no imaginary mode at its own wavevectors.", "The remaining notes are on the crystal's structure and ground state.", "The magnetic order is undecided, since the lowest states are too close to rank with confidence.", "The gap depends on the order: in r²SCAN and on the same k-points, another state, with opposed spins and no net moment, has a gap that is 0.23 eV wider.", "Without a U, the gap in r²SCAN of a compound with moments on an open d shell can be several times too narrow."]}, "run_times": {"this_property": ["Drawing of randomly displaced supercells: 2 s on 4 vCPUs (AMD EPYC).", "r²SCAN single point, 74 runs (spin-polarised): from 19 s (60 atoms, 6 k-points) to 97 s (100 atoms, 12 k-points) on 16 vCPUs (AMD EPYC), summing to 49 min.", "PBEsol+U single point, 13 runs (20 atoms, spin-polarised): from 11 s (3×3×3 k-mesh, light settings) to 31 s (96 k-points) on 4 vCPUs (AMD EPYC), summing to 3.6 min.", "PBEsol+U single point (20 atoms, 128 k-points, spin-polarised): 16 s on 16 vCPUs (AMD EPYC).", "PBEsol+U search for the lowest filling of the orbitals, 2 runs (20 atoms, 8 k-points, spin-polarised, light settings): 9 to 11 s each on 4 vCPUs (AMD EPYC).", "PBEsol+U relaxation (20 atoms, 72 k-points, spin-polarised, 5 steps): 17 s on 16 vCPUs (AMD EPYC).", "PBEsol+U single point with band energies, 3 runs (20 atoms, 96 k-points, spin-polarised): from 11 s (bands at 6 k-points) to 27 s (bands at 89 k-points) on 16 vCPUs (AMD EPYC), summing to 51 s.", "PBEsol+U DFPT permittivity and Born charges with their ground state (20 atoms, 96 k-points, 432-point k-mesh for the density and further k-points of its own for the field's response, spin-polarised): 2.3 min on 32 vCPUs (Intel Xeon).", "phono3py and FourPhonon, phonon Boltzmann transport with three-phonon scattering and randomly sampled four-phonon processes, after a fit of force constants to given forces (20 atoms, 315 three-phonon q-points): 5.3 min on 16 vCPUs (AMD EPYC).", "Together these used 16 vCPU-hours."]}}